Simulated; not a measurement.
{"material": "amorphous Ga₀.₉Si₀.₁O₁.₅₅ on GaN", "family": "amorphous insulators on GaN and silicon carbide", "design": {"channel": "GaN", "host": "Ga", "guest": "Si", "share": 0.1, "nitrogen": 0}, "what": "one periodic stack of amorphous Ga₀.₉Si₀.₁O₁.₅₅ and GaN(0001), with two interfaces", "formula": "Ga166H18N120O88Si5", "method": "Quenched from the melt with the learned potential PET-MAD, and partly relaxed in r²SCAN with the channel's inner planes held. The barriers use this stack's line-up, HSE06 edges for the channel, and dielectric-dependent PBE0 edges for the vibrating glass. The channel is two mirrored halves, whose backs are capped with hydrogen and face each other across a gap.", "check_against_measurements": {"summary": "Barriers for holes were compared with 18 photoemission values from three groups, mostly of simple oxides on GaN. A change of insulator within one group's values was 0.63 eV off, against 1.03 eV for predicting no change, but among the metal oxides alone it was hardly better than predicting no change. Barriers for electrons failed the same check (1.6 eV off, no better than no change), and oxynitrides, the interface's own dipole and the other properties are unchecked.", "properties": {"barrier for holes": {"bar": "missed, with an error in a change of 0.63 eV, where 0.5 was allowed and predicting no change gives 1.03", "least_change_taken_as_resolved": "0.65 eV"}}, "failed": {"barrier for electrons": "an error in a change of 1.63 eV, against a bar of 0.50 and 1.60 for predicting no change"}}, "known_limit": "Against 12 measured cases on GaN and SiC, ten of this method's conduction edges were within about 0.8 eV, as often high as low. MgO's was about 3 eV too low, and that of an oxide of Al and Ti 1.5 eV too high. So a change in the barrier for electrons between insulators was no better than predicting none.", "caveats": ["By our own rule, a cell is partly crystallised if its cations' strongest Bragg peak is over half a perfect crystal's. Glassy ones have 0.15 to 0.4 of it, and some lie between.", "The hybrid's gaps of these glasses can miss those of real films by about 2 eV either way. Silica's is 9.9 eV against a measured 8.9 (Afanas'ev and Stesmans, 2000), and MgO's barriers on GaN are 2.3 eV for holes and 0.1 for electrons, against a measured 1.2 and 2.8 (Supardan and colleagues, 2019)."], "against_photoemission": "This very pair wasn't compared. In the check's Ga₂O₃ on GaN, the insulator's conduction edge over the channel's valence edge is 0.38 eV below one group's measured value, and the barrier for holes is within 0.1 eV of one group's measured value. This design may miss by another amount.", "quench_ps": 14.1, "partly_crystallised": false, "strongest_bragg_peak_of_the_cations": 0.288, "barriers_ev": {"electrons": 0.682, "holes": 1.329}, "r2scan_gap_at_one_k_point_ev": 2.072, "largest_force_left_ev_angstrom": 0.069, "structure_from_learned_potential": {"lattice_angstrom": [[9.567, 5.524, 0.0], [-9.567, 5.524, 0.0], [0.0, 0.0, 47.79]], "sites_fractional": [["Ga", 0.9983, 0.4972, 0.5873], ["Ga", 0.1693, 0.8334, 0.5876], ["Ga", 0.9976, 0.9967, 0.5872], ["Ga", 0.1661, 0.3279, 0.5891], ["Ga", 0.3359, 0.6656, 0.5897], ["Ga", 0.3332, 0.1655, 0.5878], ["Ga", 0.4985, 0.4981, 0.5851], ["Ga", 0.6626, 0.8364, 0.5857], ["Ga", 0.4967, 0.9994, 0.5867], ["Ga", 0.6672, 0.3366, 0.5861], ["Ga", 0.8338, 0.6669, 0.5858], ["Ga", 0.829, 0.1635, 0.5845], ["N", 0.1678, 0.6632, 0.5747], ["N", 0.3316, 0.0003, 0.5736], ["N", 0.1652, 0.1631, 0.5743], ["N", 0.3291, 0.4949, 0.5742], ["N", 0.4964, 0.8332, 0.5731], ["N", 0.4991, 0.3317, 0.573], ["N", 0.6663, 0.6684, 0.5739], ["N", 0.8323, 0.9984, 0.5726], ["N", 0.6642, 0.168, 0.5731], ["N", 0.8346, 0.5015, 0.5728], ["N", 0.0003, 0.8328, 0.5736], ["N", 0.0014, 0.3317, 0.5747], ["Ga", 0.1674, 0.6663, 0.5337], ["Ga", 0.3329, 0.0001, 0.533], ["Ga", 0.1667, 0.1665, 0.5333], ["Ga", 0.3319, 0.4994, 0.5333], ["Ga", 0.4988, 0.833, 0.5328], ["Ga", 0.4996, 0.3326, 0.5325], ["Ga", 0.6669, 0.6671, 0.5326], ["Ga", 0.8335, 0.9995, 0.5323], ["Ga", 0.6658, 0.1667, 0.5325], ["Ga", 0.8338, 0.5002, 0.5324], ["Ga", 0.0006, 0.8337, 0.5329], ["Ga", 0.0013, 0.3339, 0.5332], ["N", 0.0, 0.5, 0.5194], ["N", 0.1667, 0.8333, 0.5194], ["N", 0.0, 0.0, 0.5194], ["N", 0.1667, 0.3333, 0.5194], ["N", 0.3333, 0.6667, 0.5194], ["N", 0.3333, 0.1667, 0.5194], ["N", 0.5, 0.5, 0.5194], ["N", 0.6667, 0.8333, 0.5194], ["N", 0.5, 0.0, 0.5194], ["N", 0.6667, 0.3333, 0.5194], ["N", 0.8333, 0.6667, 0.5194], ["N", 0.8333, 0.1667, 0.5194], ["Ga", 0.0, 0.5, 0.4784], ["Ga", 0.1667, 0.8333, 0.4784], ["Ga", 0.0, 0.0, 0.4784], ["Ga", 0.1667, 0.3333, 0.4784], ["Ga", 0.3333, 0.6667, 0.4784], ["Ga", 0.3333, 0.1667, 0.4784], ["Ga", 0.5, 0.5, 0.4784], ["Ga", 0.6667, 0.8333, 0.4784], ["Ga", 0.5, 0.0, 0.4784], ["Ga", 0.6667, 0.3333, 0.4784], ["Ga", 0.8333, 0.6667, 0.4784], ["Ga", 0.8333, 0.1667, 0.4784], ["N", 0.1667, 0.6667, 0.465], ["N", 0.3333, 1.0, 0.465], ["N", 0.1667, 0.1667, 0.465], ["N", 0.3333, 0.5, 0.465], ["N", 0.5, 0.8333, 0.465], ["N", 0.5, 0.3333, 0.465], ["N", 0.6667, 0.6667, 0.465], ["N", 0.8333, 1.0, 0.465], ["N", 0.6667, 0.1667, 0.465], ["N", 0.8333, 0.5, 0.465], ["N", 0.0, 0.8333, 0.465], ["N", 1.0, 0.3333, 0.465], ["Ga", 0.1667, 0.6667, 0.4241], ["Ga", 0.3333, 1.0, 0.4241], ["Ga", 0.1667, 0.1667, 0.4241], ["Ga", 0.3333, 0.5, 0.4241], ["Ga", 0.5, 0.8333, 0.4241], ["Ga", 0.5, 0.3333, 0.4241], ["Ga", 0.6667, 0.6667, 0.4241], ["Ga", 0.8333, 1.0, 0.4241], ["Ga", 0.6667, 0.1667, 0.4241], ["Ga", 0.8333, 0.5, 0.4241], ["Ga", 0.0, 0.8333, 0.4241], ["Ga", 1.0, 0.3333, 0.4241], ["N", 0.0, 0.5, 0.4107], ["N", 0.1667, 0.8333, 0.4107], ["N", 0.0, 0.0, 0.4107], ["N", 0.1667, 0.3333, 0.4107], ["N", 0.3333, 0.6667, 0.4107], ["N", 0.3333, 0.1667, 0.4107], ["N", 0.5, 0.5, 0.4107], ["N", 0.6667, 0.8333, 0.4107], ["N", 0.5, 0.0, 0.4107], ["N", 0.6667, 0.3333, 0.4107], ["N", 0.8333, 0.6667, 0.4107], ["N", 0.8333, 0.1667, 0.4107], ["Ga", 0.0, 0.5, 0.3697], ["Ga", 0.1667, 0.8333, 0.3697], ["Ga", 0.0, 0.0, 0.3697], ["Ga", 0.1667, 0.3333, 0.3697], ["Ga", 0.3333, 0.6667, 0.3697], ["Ga", 0.3333, 0.1667, 0.3697], ["Ga", 0.5, 0.5, 0.3697], ["Ga", 0.6667, 0.8333, 0.3697], ["Ga", 0.5, 0.0, 0.3697], ["Ga", 0.6667, 0.3333, 0.3697], ["Ga", 0.8333, 0.6667, 0.3697], ["Ga", 0.8333, 0.1667, 0.3697], ["N", 0.1667, 0.6667, 0.3563], ["N", 0.3333, 1.0, 0.3563], ["N", 0.1667, 0.1667, 0.3563], ["N", 0.3333, 0.5, 0.3563], ["N", 0.5, 0.8333, 0.3563], ["N", 0.5, 0.3333, 0.3563], ["N", 0.6667, 0.6667, 0.3563], ["N", 0.8333, 1.0, 0.3563], ["N", 0.6667, 0.1667, 0.3563], ["N", 0.8333, 0.5, 0.3563], ["N", 0.0, 0.8333, 0.3563], ["N", 1.0, 0.3333, 0.3563], ["H", 0.3333, 1.0, 0.335], ["H", 0.1667, 0.1667, 0.335], ["H", 0.3333, 0.5, 0.335], ["H", 0.5, 0.8333, 0.335], ["H", 0.6667, 0.6667, 0.335], ["H", 0.6667, 0.1667, 0.335], ["H", 0.8333, 0.5, 0.335], ["H", 0.0, 0.8333, 0.335], ["H", 1.0, 0.3333, 0.335], ["Ga", 0.0002, 0.4976, 0.0022], ["Ga", 0.1669, 0.8277, 0.0017], ["Ga", 0.9997, 0.002, 0.0015], ["Ga", 0.1699, 0.3355, 0.0009], ["Ga", 0.3359, 0.6655, 0.9982], ["Ga", 0.3241, 0.158, 0.9968], ["Ga", 0.4983, 0.4975, 0.0015], ["Ga", 0.669, 0.8362, 0.0003], ["Ga", 0.5011, 0.9989, 0.9959], ["Ga", 0.6661, 0.3344, 0.0022], ["Ga", 0.836, 0.6671, 0.0026], ["Ga", 0.8343, 0.1668, 0.9988], ["N", 0.1704, 0.663, 0.014], ["N", 0.3351, 0.9996, 0.0115], ["N", 0.1691, 0.1675, 0.0136], ["N", 0.3353, 0.5024, 0.014], ["N", 0.4995, 0.8341, 0.0122], ["N", 0.4921, 0.3253, 0.0126], ["N", 0.6667, 0.6673, 0.0134], ["N", 0.8324, 0.0016, 0.0141], ["N", 0.665, 0.1641, 0.0122], ["N", 0.8337, 0.4996, 0.0156], ["N", 0.0025, 0.8354, 0.014], ["N", 0.0004, 0.3299, 0.0136], ["Ga", 0.1679, 0.666, 0.0546], ["Ga", 0.335, 0.0012, 0.0533], ["Ga", 0.168, 0.1671, 0.0543], ["Ga", 0.3334, 0.501, 0.0545], ["Ga", 0.4994, 0.8337, 0.0534], ["Ga", 0.498, 0.3314, 0.054], ["Ga", 0.6666, 0.6672, 0.0545], ["Ga", 0.8331, 0.0006, 0.0545], ["Ga", 0.6662, 0.1651, 0.0535], ["Ga", 0.8335, 0.4999, 0.0554], ["Ga", 0.0006, 0.834, 0.0548], ["Ga", 0.9997, 0.3321, 0.0543], ["N", 0.0, 0.5, 0.0677], ["N", 0.1667, 0.8333, 0.0677], ["N", 0.0, 0.0, 0.0677], ["N", 0.1667, 0.3333, 0.0677], ["N", 0.3333, 0.6667, 0.0677], ["N", 0.3333, 0.1667, 0.0677], ["N", 0.5, 0.5, 0.0677], ["N", 0.6667, 0.8333, 0.0677], ["N", 0.5, 0.0, 0.0677], ["N", 0.6667, 0.3333, 0.0677], ["N", 0.8333, 0.6667, 0.0677], ["N", 0.8333, 0.1667, 0.0677], ["Ga", 0.0, 0.5, 0.1087], ["Ga", 0.1667, 0.8333, 0.1087], ["Ga", 0.0, 0.0, 0.1087], ["Ga", 0.1667, 0.3333, 0.1087], ["Ga", 0.3333, 0.6667, 0.1087], ["Ga", 0.3333, 0.1667, 0.1087], ["Ga", 0.5, 0.5, 0.1087], ["Ga", 0.6667, 0.8333, 0.1087], ["Ga", 0.5, 0.0, 0.1087], ["Ga", 0.6667, 0.3333, 0.1087], ["Ga", 0.8333, 0.6667, 0.1087], ["Ga", 0.8333, 0.1667, 0.1087], ["N", 0.1667, 0.6667, 0.1221], ["N", 0.3333, 1.0, 0.1221], ["N", 0.1667, 0.1667, 0.1221], ["N", 0.3333, 0.5, 0.1221], ["N", 0.5, 0.8333, 0.1221], ["N", 0.5, 0.3333, 0.1221], ["N", 0.6667, 0.6667, 0.1221], ["N", 0.8333, 1.0, 0.1221], ["N", 0.6667, 0.1667, 0.1221], ["N", 0.8333, 0.5, 0.1221], ["N", 0.0, 0.8333, 0.1221], ["N", 1.0, 0.3333, 0.1221], ["Ga", 0.1667, 0.6667, 0.163], ["Ga", 0.3333, 1.0, 0.163], ["Ga", 0.1667, 0.1667, 0.163], ["Ga", 0.3333, 0.5, 0.163], ["Ga", 0.5, 0.8333, 0.163], ["Ga", 0.5, 0.3333, 0.163], ["Ga", 0.6667, 0.6667, 0.163], ["Ga", 0.8333, 1.0, 0.163], ["Ga", 0.6667, 0.1667, 0.163], ["Ga", 0.8333, 0.5, 0.163], ["Ga", 0.0, 0.8333, 0.163], ["Ga", 1.0, 0.3333, 0.163], ["N", 0.0, 0.5, 0.1764], ["N", 0.1667, 0.8333, 0.1764], ["N", 0.0, 0.0, 0.1764], ["N", 0.1667, 0.3333, 0.1764], ["N", 0.3333, 0.6667, 0.1764], ["N", 0.3333, 0.1667, 0.1764], ["N", 0.5, 0.5, 0.1764], ["N", 0.6667, 0.8333, 0.1764], ["N", 0.5, 0.0, 0.1764], ["N", 0.6667, 0.3333, 0.1764], ["N", 0.8333, 0.6667, 0.1764], ["N", 0.8333, 0.1667, 0.1764], ["Ga", 0.0, 0.5, 0.2174], ["Ga", 0.1667, 0.8333, 0.2174], ["Ga", 0.0, 0.0, 0.2174], ["Ga", 0.1667, 0.3333, 0.2174], ["Ga", 0.3333, 0.6667, 0.2174], ["Ga", 0.3333, 0.1667, 0.2174], ["Ga", 0.5, 0.5, 0.2174], ["Ga", 0.6667, 0.8333, 0.2174], ["Ga", 0.5, 0.0, 0.2174], ["Ga", 0.6667, 0.3333, 0.2174], ["Ga", 0.8333, 0.6667, 0.2174], ["Ga", 0.8333, 0.1667, 0.2174], ["N", 0.1667, 0.6667, 0.2308], ["N", 0.3333, 1.0, 0.2308], ["N", 0.1667, 0.1667, 0.2308], ["N", 0.3333, 0.5, 0.2308], ["N", 0.5, 0.8333, 0.2308], ["N", 0.5, 0.3333, 0.2308], ["N", 0.6667, 0.6667, 0.2308], ["N", 0.8333, 1.0, 0.2308], ["N", 0.6667, 0.1667, 0.2308], ["N", 0.8333, 0.5, 0.2308], ["N", 0.0, 0.8333, 0.2308], ["N", 1.0, 0.3333, 0.2308], ["H", 0.3333, 1.0, 0.2521], ["H", 0.1667, 0.1667, 0.2521], ["H", 0.3333, 0.5, 0.2521], ["H", 0.5, 0.8333, 0.2521], ["H", 0.6667, 0.6667, 0.2521], ["H", 0.6667, 0.1667, 0.2521], ["H", 0.8333, 0.5, 0.2521], ["H", 0.0, 0.8333, 0.2521], ["H", 1.0, 0.3333, 0.2521], ["Ga", 0.0142, 0.7719, 0.8838], ["O", 0.6812, 0.2488, 0.9171], ["O", 0.5084, 0.4907, 0.9626], ["O", 0.5009, 0.3276, 0.6661], ["Si", 0.2471, 0.4832, 0.8281], ["Ga", 0.806, 0.8406, 0.6438], ["O", 0.0381, 0.1212, 0.7711], ["O", 0.8164, 0.0719, 0.8697], ["Ga", 0.9386, 0.2849, 0.7038], ["O", 0.531, 0.089, 0.8748], ["Ga", 0.714, 0.5764, 0.8496], ["O", 0.889, 0.6075, 0.8659], ["Ga", 0.6741, 0.5105, 0.9487], ["O", 0.7948, 0.8588, 0.9101], ["O", 0.5732, 0.4957, 0.7171], ["O", 0.8322, 0.1771, 0.9593], ["O", 0.751, 0.6247, 0.814], ["O", 0.7656, 0.4523, 0.6784], ["O", 0.7007, 0.1558, 0.7691], ["O", 0.8379, 0.6568, 0.964], ["Ga", 0.9741, 0.1615, 0.6435], ["Ga", 0.1523, 0.1919, 0.9418], ["Ga", 0.4693, 0.1363, 0.6496], ["Ga", 0.5197, 0.8209, 0.9406], ["Si", 0.7328, 0.7475, 0.7988], ["O", 0.9672, 0.4905, 0.6264], ["O", 0.6685, 0.6721, 0.6615], ["O", 0.5166, 0.6674, 0.9181], ["O", 0.6512, 0.1663, 0.663], ["O", 0.3387, 0.4722, 0.8535], ["O", 0.3363, 0.9633, 0.9092], ["O", 0.6802, 0.3582, 0.964], ["O", 0.2855, 0.9666, 0.8418], ["O", 0.374, 0.4849, 0.6701], ["O", 0.3608, 0.6581, 0.6266], ["Ga", 0.638, 0.0002, 0.6469], ["O", 0.1886, 0.3523, 0.8065], ["O", 0.3462, 0.0202, 0.7615], ["Ga", 0.3329, 0.8867, 0.8713], ["O", 0.2083, 0.3529, 0.963], ["Ga", 0.353, 0.0236, 0.8028], ["O", 0.6372, 0.3898, 0.8633], ["O", 0.1587, 0.8215, 0.6253], ["O", 0.0408, 0.8069, 0.921], ["O", 0.5355, 0.1994, 0.7213], ["O", 0.4051, 0.8873, 0.7955], ["Ga", 0.2165, 0.9369, 0.9382], ["O", 0.497, 0.0081, 0.6249], ["O", 0.7126, 0.7175, 0.7657], ["O", 0.6047, 0.754, 0.8115], ["O", 0.0487, 0.8845, 0.7668], ["Ga", 0.7609, 0.3978, 0.891], ["O", 0.3338, 0.2066, 0.8632], ["O", 0.9498, 0.2968, 0.6656], ["O", 0.2952, 0.2311, 0.7276], ["O", 0.8198, 0.1596, 0.6233], ["O", 0.1893, 0.6857, 0.7526], ["Ga", 0.2679, 0.3244, 0.8763], ["O", 0.6225, 0.9914, 0.8291], ["O", 0.298, 0.7359, 0.6954], ["O", 0.8766, 0.2275, 0.8156], ["O", 0.2539, 0.4453, 0.7285], ["Ga", 0.0165, 0.2642, 0.7904], ["O", 0.1611, 0.2876, 0.6288], ["O", 0.8831, 0.9014, 0.8042], ["O", 0.3552, 0.0281, 0.6784], ["Si", 0.4611, 0.8015, 0.7032], ["O", 0.3146, 0.6313, 0.8137], ["Ga", 0.371, 0.502, 0.9408], ["Ga", 0.1434, 0.5177, 0.7411], ["Ga", 0.9323, 0.0162, 0.8853], ["O", 0.7697, 0.1219, 0.7138], ["Ga", 0.474, 0.7989, 0.8212], ["O", 0.4869, 0.9753, 0.9568], ["O", 0.9973, 0.0359, 0.9644], ["O", 0.8469, 0.8569, 0.7173], ["Ga", 0.5322, 0.0692, 0.9181], ["Ga", 0.9443, 0.2481, 0.8527], ["O", 0.8356, 0.001, 0.6665], ["Ga", 0.3472, 0.3384, 0.6446], ["Ga", 0.8105, 0.3168, 0.6452], ["O", 0.0357, 0.3383, 0.7556], ["O", 0.6644, 0.6861, 0.8691], ["O", 0.4879, 0.9136, 0.7297], ["O", 0.0957, 0.4518, 0.8427], ["Ga", 0.0274, 0.5454, 0.862], ["O", 0.0267, 0.9314, 0.8688], ["O", 0.8915, 0.3644, 0.8726], ["Si", 0.6637, 0.6969, 0.9026], ["Ga", 0.4102, 0.5014, 0.7079], ["Ga", 0.3282, 0.0881, 0.7261], ["O", 0.0396, 0.7051, 0.6752], ["O", 0.3695, 0.6601, 0.9593], ["Ga", 0.825, 0.3367, 0.9455], ["Ga", 0.9977, 0.8331, 0.7318], ["Ga", 0.6236, 0.106, 0.7358], ["O", 0.1674, 0.9143, 0.7146], ["O", 0.839, 0.6697, 0.6263], ["Ga", 0.622, 0.9793, 0.8685], ["O", 0.6839, 0.8699, 0.9618], ["Ga", 0.8433, 0.0084, 0.9427], ["Ga", 0.0077, 0.6678, 0.6375], ["O", 0.2668, 0.1107, 0.956], ["O", 0.1706, 0.0499, 0.8081], ["Ga", 0.3419, 0.8475, 0.7594], ["O", 0.5503, 0.8553, 0.674], ["O", 0.9949, 0.1226, 0.9176], ["O", 0.1567, 0.7935, 0.9639], ["O", 0.6585, 0.8504, 0.6248], ["Ga", 0.1769, 0.0579, 0.8468], ["O", 0.503, 0.4912, 0.6241], ["O", 0.3516, 0.1829, 0.6265], ["O", 0.2865, 0.3476, 0.9147], ["O", 0.5244, 0.1799, 0.8152], ["O", 0.9952, 0.4643, 0.7142], ["Ga", 0.9222, 0.5671, 0.6998], ["Ga", 0.663, 0.5024, 0.6456], ["O", 0.6, 0.9489, 0.9106], ["Ga", 0.8512, 0.0125, 0.7051], ["O", 0.8692, 0.6453, 0.727], ["Ga", 0.6753, 0.1338, 0.8056], ["Ga", 0.9867, 0.648, 0.9456], ["O", 0.0833, 0.1927, 0.8625], ["Ga", 0.4932, 0.6563, 0.6482], ["O", 0.1511, 0.7227, 0.8753], ["O", 0.8851, 0.4969, 0.92], ["O", 0.5083, 0.6938, 0.716], ["Si", 0.0302, 0.9852, 0.7877], ["Ga", 0.4995, 0.2091, 0.8528], ["Ga", 0.7042, 0.6733, 0.7301], ["Ga", 0.1477, 0.2492, 0.7392], ["O", 0.6843, 0.5663, 0.913], ["O", 0.9872, 0.4917, 0.9642], ["O", 0.4452, 0.8147, 0.8618], ["O", 0.6834, 0.3617, 0.6248], ["O", 0.9668, 0.9902, 0.6258], ["Ga", 0.2251, 0.8463, 0.6838], ["O", 0.0252, 0.1763, 0.7086], ["Ga", 0.5929, 0.3546, 0.6998]]}, "structure_after_r2scan": {"lattice_angstrom": [[9.567, 5.524, 0.0], [-9.567, 5.524, 0.0], [0.0, 0.0, 47.79]], "sites_fractional": [["Ga", 0.9985, 0.4972, 0.5874], ["Ga", 0.1692, 0.8332, 0.5874], ["Ga", 0.9978, 0.9965, 0.5873], ["Ga", 0.1663, 0.3277, 0.5892], ["Ga", 0.3361, 0.6653, 0.5896], ["Ga", 0.3334, 0.1652, 0.5877], ["Ga", 0.4988, 0.498, 0.5852], ["Ga", 0.663, 0.8364, 0.5858], ["Ga", 0.4968, 0.9992, 0.5867], ["Ga", 0.6672, 0.3362, 0.5862], ["Ga", 0.8339, 0.6665, 0.586], ["Ga", 0.8292, 0.1633, 0.5845], ["N", 0.1679, 0.663, 0.5747], ["N", 0.3319, 0.0002, 0.5736], ["N", 0.1653, 0.1629, 0.5743], ["N", 0.3295, 0.4946, 0.5743], ["N", 0.4968, 0.8332, 0.5732], ["N", 0.4995, 0.3318, 0.573], ["N", 0.6666, 0.6684, 0.5741], ["N", 0.8326, 0.9986, 0.5726], ["N", 0.6646, 0.168, 0.5731], ["N", 0.8347, 0.5013, 0.5728], ["N", 0.0001, 0.8326, 0.5736], ["N", 0.0018, 0.3317, 0.5747], ["Ga", 0.1674, 0.6662, 0.5337], ["Ga", 0.333, 0.0002, 0.5329], ["Ga", 0.1667, 0.1664, 0.5333], ["Ga", 0.3318, 0.4993, 0.5334], ["Ga", 0.4988, 0.833, 0.5328], ["Ga", 0.4997, 0.3326, 0.5325], ["Ga", 0.667, 0.6672, 0.5327], ["Ga", 0.8335, 0.9995, 0.5323], ["Ga", 0.6658, 0.1667, 0.5325], ["Ga", 0.8338, 0.5002, 0.5324], ["Ga", 0.0005, 0.8337, 0.5329], ["Ga", 0.0014, 0.3339, 0.5332], ["N", 0.0, 0.5, 0.5194], ["N", 0.1667, 0.8333, 0.5194], ["N", 0.0, 0.0, 0.5194], ["N", 0.1667, 0.3333, 0.5194], ["N", 0.3333, 0.6667, 0.5194], ["N", 0.3333, 0.1667, 0.5194], ["N", 0.5, 0.5, 0.5194], ["N", 0.6667, 0.8333, 0.5194], ["N", 0.5, 0.0, 0.5194], ["N", 0.6667, 0.3333, 0.5194], ["N", 0.8333, 0.6667, 0.5194], ["N", 0.8333, 0.1667, 0.5194], ["Ga", 0.0, 0.5, 0.4784], ["Ga", 0.1667, 0.8333, 0.4784], ["Ga", 0.0, 0.0, 0.4784], ["Ga", 0.1667, 0.3333, 0.4784], ["Ga", 0.3333, 0.6667, 0.4784], ["Ga", 0.3333, 0.1667, 0.4784], ["Ga", 0.5, 0.5, 0.4784], ["Ga", 0.6667, 0.8333, 0.4784], ["Ga", 0.5, 0.0, 0.4784], ["Ga", 0.6667, 0.3333, 0.4784], ["Ga", 0.8333, 0.6667, 0.4784], ["Ga", 0.8333, 0.1667, 0.4784], ["N", 0.1667, 0.6667, 0.465], ["N", 0.3333, 1.0, 0.465], ["N", 0.1667, 0.1667, 0.465], ["N", 0.3333, 0.5, 0.465], ["N", 0.5, 0.8333, 0.465], ["N", 0.5, 0.3333, 0.465], ["N", 0.6667, 0.6667, 0.465], ["N", 0.8333, 1.0, 0.465], ["N", 0.6667, 0.1667, 0.465], ["N", 0.8333, 0.5, 0.465], ["N", 0.0, 0.8333, 0.465], ["N", 1.0, 0.3333, 0.465], ["Ga", 0.1667, 0.6667, 0.4241], ["Ga", 0.3333, 1.0, 0.4241], ["Ga", 0.1667, 0.1667, 0.4241], ["Ga", 0.3333, 0.5, 0.4241], ["Ga", 0.5, 0.8333, 0.4241], ["Ga", 0.5, 0.3333, 0.4241], ["Ga", 0.6667, 0.6667, 0.4241], ["Ga", 0.8333, 1.0, 0.4241], ["Ga", 0.6667, 0.1667, 0.4241], ["Ga", 0.8333, 0.5, 0.4241], ["Ga", 0.0, 0.8333, 0.4241], ["Ga", 1.0, 0.3333, 0.4241], ["N", 0.0, 0.5, 0.4107], ["N", 0.1667, 0.8333, 0.4107], ["N", 0.0, 0.0, 0.4107], ["N", 0.1667, 0.3333, 0.4107], ["N", 0.3333, 0.6667, 0.4107], ["N", 0.3333, 0.1667, 0.4107], ["N", 0.5, 0.5, 0.4107], ["N", 0.6667, 0.8333, 0.4107], ["N", 0.5, 0.0, 0.4107], ["N", 0.6667, 0.3333, 0.4107], ["N", 0.8333, 0.6667, 0.4107], ["N", 0.8333, 0.1667, 0.4107], ["Ga", 0.0, 0.5, 0.3697], ["Ga", 0.1667, 0.8333, 0.3697], ["Ga", 0.0, 0.0, 0.3697], ["Ga", 0.1667, 0.3333, 0.3697], ["Ga", 0.3333, 0.6667, 0.3697], ["Ga", 0.3333, 0.1667, 0.3697], ["Ga", 0.5, 0.5, 0.3697], ["Ga", 0.6667, 0.8333, 0.3697], ["Ga", 0.5, 0.0, 0.3697], ["Ga", 0.6667, 0.3333, 0.3697], ["Ga", 0.8333, 0.6667, 0.3697], ["Ga", 0.8333, 0.1667, 0.3697], ["N", 0.1667, 0.6667, 0.3563], ["N", 0.3333, 1.0, 0.3563], ["N", 0.1667, 0.1667, 0.3563], ["N", 0.3333, 0.5, 0.3563], ["N", 0.5, 0.8333, 0.3563], ["N", 0.5, 0.3333, 0.3563], ["N", 0.6667, 0.6667, 0.3563], ["N", 0.8333, 1.0, 0.3563], ["N", 0.6667, 0.1667, 0.3563], ["N", 0.8333, 0.5, 0.3563], ["N", 0.0, 0.8333, 0.3563], ["N", 1.0, 0.3333, 0.3563], ["H", 0.3333, 1.0, 0.335], ["H", 0.1667, 0.1667, 0.335], ["H", 0.3333, 0.5, 0.335], ["H", 0.5, 0.8333, 0.335], ["H", 0.6667, 0.6667, 0.335], ["H", 0.6667, 0.1667, 0.335], ["H", 0.8333, 0.5, 0.335], ["H", 0.0, 0.8333, 0.335], ["H", 1.0, 0.3333, 0.335], ["Ga", 0.9998, 0.4975, 0.0021], ["Ga", 0.1669, 0.8276, 0.0016], ["Ga", 0.9996, 0.0021, 0.0015], ["Ga", 0.1698, 0.3356, 0.0008], ["Ga", 0.3357, 0.6653, 0.9983], ["Ga", 0.3239, 0.158, 0.9969], ["Ga", 0.4977, 0.4974, 0.0015], ["Ga", 0.6686, 0.8364, 0.0003], ["Ga", 0.5002, 0.9985, 0.9959], ["Ga", 0.6659, 0.3344, 0.0021], ["Ga", 0.836, 0.667, 0.0025], ["Ga", 0.8339, 0.1665, 0.9985], ["N", 0.1702, 0.6629, 0.0139], ["N", 0.3348, 0.9995, 0.0116], ["N", 0.1692, 0.1677, 0.0137], ["N", 0.3352, 0.5024, 0.0141], ["N", 0.4992, 0.8341, 0.0123], ["N", 0.4922, 0.3256, 0.0127], ["N", 0.6666, 0.6673, 0.0134], ["N", 0.8324, 0.0017, 0.0142], ["N", 0.665, 0.1642, 0.0121], ["N", 0.8337, 0.4997, 0.0156], ["N", 0.0028, 0.8355, 0.0139], ["N", 0.0002, 0.3298, 0.0135], ["Ga", 0.1678, 0.6659, 0.0545], ["Ga", 0.3348, 0.0012, 0.0533], ["Ga", 0.168, 0.1672, 0.0542], ["Ga", 0.3334, 0.501, 0.0545], ["Ga", 0.4993, 0.8337, 0.0534], ["Ga", 0.4979, 0.3313, 0.054], ["Ga", 0.6665, 0.6673, 0.0544], ["Ga", 0.833, 0.0007, 0.0545], ["Ga", 0.6661, 0.1651, 0.0534], ["Ga", 0.8335, 0.4999, 0.0554], ["Ga", 0.0006, 0.834, 0.0547], ["Ga", 0.9997, 0.332, 0.0542], ["N", 0.0, 0.5, 0.0677], ["N", 0.1667, 0.8333, 0.0677], ["N", 0.0, 0.0, 0.0677], ["N", 0.1667, 0.3333, 0.0677], ["N", 0.3333, 0.6667, 0.0677], ["N", 0.3333, 0.1667, 0.0677], ["N", 0.5, 0.5, 0.0677], ["N", 0.6667, 0.8333, 0.0677], ["N", 0.5, 0.0, 0.0677], ["N", 0.6667, 0.3333, 0.0677], ["N", 0.8333, 0.6667, 0.0677], ["N", 0.8333, 0.1667, 0.0677], ["Ga", 0.0, 0.5, 0.1087], ["Ga", 0.1667, 0.8333, 0.1087], ["Ga", 0.0, 0.0, 0.1087], ["Ga", 0.1667, 0.3333, 0.1087], ["Ga", 0.3333, 0.6667, 0.1087], ["Ga", 0.3333, 0.1667, 0.1087], ["Ga", 0.5, 0.5, 0.1087], ["Ga", 0.6667, 0.8333, 0.1087], ["Ga", 0.5, 0.0, 0.1087], ["Ga", 0.6667, 0.3333, 0.1087], ["Ga", 0.8333, 0.6667, 0.1087], ["Ga", 0.8333, 0.1667, 0.1087], ["N", 0.1667, 0.6667, 0.1221], ["N", 0.3333, 1.0, 0.1221], ["N", 0.1667, 0.1667, 0.1221], ["N", 0.3333, 0.5, 0.1221], ["N", 0.5, 0.8333, 0.1221], ["N", 0.5, 0.3333, 0.1221], ["N", 0.6667, 0.6667, 0.1221], ["N", 0.8333, 1.0, 0.1221], ["N", 0.6667, 0.1667, 0.1221], ["N", 0.8333, 0.5, 0.1221], ["N", 0.0, 0.8333, 0.1221], ["N", 1.0, 0.3333, 0.1221], ["Ga", 0.1667, 0.6667, 0.163], ["Ga", 0.3333, 1.0, 0.163], ["Ga", 0.1667, 0.1667, 0.163], ["Ga", 0.3333, 0.5, 0.163], ["Ga", 0.5, 0.8333, 0.163], ["Ga", 0.5, 0.3333, 0.163], ["Ga", 0.6667, 0.6667, 0.163], ["Ga", 0.8333, 1.0, 0.163], ["Ga", 0.6667, 0.1667, 0.163], ["Ga", 0.8333, 0.5, 0.163], ["Ga", 0.0, 0.8333, 0.163], ["Ga", 1.0, 0.3333, 0.163], ["N", 0.0, 0.5, 0.1764], ["N", 0.1667, 0.8333, 0.1764], ["N", 0.0, 0.0, 0.1764], ["N", 0.1667, 0.3333, 0.1764], ["N", 0.3333, 0.6667, 0.1764], ["N", 0.3333, 0.1667, 0.1764], ["N", 0.5, 0.5, 0.1764], ["N", 0.6667, 0.8333, 0.1764], ["N", 0.5, 0.0, 0.1764], ["N", 0.6667, 0.3333, 0.1764], ["N", 0.8333, 0.6667, 0.1764], ["N", 0.8333, 0.1667, 0.1764], ["Ga", 0.0, 0.5, 0.2174], ["Ga", 0.1667, 0.8333, 0.2174], ["Ga", 0.0, 0.0, 0.2174], ["Ga", 0.1667, 0.3333, 0.2174], ["Ga", 0.3333, 0.6667, 0.2174], ["Ga", 0.3333, 0.1667, 0.2174], ["Ga", 0.5, 0.5, 0.2174], ["Ga", 0.6667, 0.8333, 0.2174], ["Ga", 0.5, 0.0, 0.2174], ["Ga", 0.6667, 0.3333, 0.2174], ["Ga", 0.8333, 0.6667, 0.2174], ["Ga", 0.8333, 0.1667, 0.2174], ["N", 0.1667, 0.6667, 0.2308], ["N", 0.3333, 1.0, 0.2308], ["N", 0.1667, 0.1667, 0.2308], ["N", 0.3333, 0.5, 0.2308], ["N", 0.5, 0.8333, 0.2308], ["N", 0.5, 0.3333, 0.2308], ["N", 0.6667, 0.6667, 0.2308], ["N", 0.8333, 1.0, 0.2308], ["N", 0.6667, 0.1667, 0.2308], ["N", 0.8333, 0.5, 0.2308], ["N", 0.0, 0.8333, 0.2308], ["N", 1.0, 0.3333, 0.2308], ["H", 0.3333, 1.0, 0.2521], ["H", 0.1667, 0.1667, 0.2521], ["H", 0.3333, 0.5, 0.2521], ["H", 0.5, 0.8333, 0.2521], ["H", 0.6667, 0.6667, 0.2521], ["H", 0.6667, 0.1667, 0.2521], ["H", 0.8333, 0.5, 0.2521], ["H", 0.0, 0.8333, 0.2521], ["H", 1.0, 0.3333, 0.2521], ["Ga", 0.0141, 0.7739, 0.8839], ["O", 0.6777, 0.2501, 0.9173], ["O", 0.5084, 0.4921, 0.9626], ["O", 0.501, 0.3282, 0.6662], ["Si", 0.2477, 0.4845, 0.829], ["Ga", 0.8056, 0.8425, 0.6442], ["O", 0.0355, 0.1227, 0.7715], ["O", 0.8166, 0.0764, 0.8706], ["Ga", 0.9394, 0.2864, 0.7038], ["O", 0.5312, 0.0921, 0.8745], ["Ga", 0.7139, 0.5808, 0.8499], ["O", 0.8894, 0.6117, 0.8654], ["Ga", 0.6736, 0.5121, 0.9488], ["O", 0.796, 0.8648, 0.9109], ["O", 0.5729, 0.497, 0.7171], ["O", 0.8322, 0.1776, 0.9591], ["O", 0.7487, 0.6246, 0.8141], ["O", 0.765, 0.4542, 0.6784], ["O", 0.6985, 0.1555, 0.7694], ["O", 0.8381, 0.6569, 0.9641], ["Ga", 0.9741, 0.1622, 0.6437], ["Ga", 0.1543, 0.1939, 0.9418], ["Ga", 0.4702, 0.1375, 0.6496], ["Ga", 0.5199, 0.8233, 0.9408], ["Si", 0.7305, 0.7469, 0.7987], ["O", 0.9667, 0.4905, 0.6264], ["O", 0.6687, 0.6731, 0.6616], ["O", 0.5188, 0.6702, 0.9184], ["O", 0.6518, 0.167, 0.6632], ["O", 0.3454, 0.4717, 0.8529], ["O", 0.3341, 0.9653, 0.9089], ["O", 0.6814, 0.3609, 0.964], ["O", 0.281, 0.9626, 0.8415], ["O", 0.3744, 0.4861, 0.6701], ["O", 0.3626, 0.6603, 0.6266], ["Ga", 0.6371, 0.0005, 0.6471], ["O", 0.1852, 0.3548, 0.8071], ["O", 0.3448, 0.0207, 0.762], ["Ga", 0.3306, 0.8863, 0.8713], ["O", 0.2103, 0.3537, 0.9631], ["Ga", 0.3527, 0.0229, 0.8031], ["O", 0.6327, 0.3942, 0.864], ["O", 0.1589, 0.8204, 0.6251], ["O", 0.0393, 0.8076, 0.9211], ["O", 0.5352, 0.2007, 0.7215], ["O", 0.4072, 0.8889, 0.7956], ["Ga", 0.2151, 0.9366, 0.9382], ["O", 0.4981, 0.0094, 0.6249], ["O", 0.7123, 0.7178, 0.7656], ["O", 0.6005, 0.7514, 0.8111], ["O", 0.047, 0.8869, 0.7667], ["Ga", 0.7564, 0.3978, 0.8911], ["O", 0.332, 0.2046, 0.8634], ["O", 0.9501, 0.2973, 0.6656], ["O", 0.2935, 0.2323, 0.728], ["O", 0.8204, 0.1607, 0.6233], ["O", 0.189, 0.6883, 0.7526], ["Ga", 0.2687, 0.325, 0.8761], ["O", 0.6267, 0.9927, 0.8291], ["O", 0.2976, 0.7376, 0.6957], ["O", 0.8765, 0.2326, 0.8159], ["O", 0.2526, 0.4474, 0.7282], ["Ga", 0.0146, 0.266, 0.7906], ["O", 0.1617, 0.2876, 0.6288], ["O", 0.88, 0.9013, 0.8043], ["O", 0.3554, 0.029, 0.678], ["Si", 0.4608, 0.8029, 0.7033], ["O", 0.3107, 0.6331, 0.815], ["Ga", 0.3718, 0.5038, 0.9406], ["Ga", 0.1429, 0.5202, 0.7409], ["Ga", 0.9344, 0.0213, 0.8854], ["O", 0.77, 0.1237, 0.714], ["Ga", 0.4734, 0.7999, 0.8215], ["O", 0.485, 0.9749, 0.9569], ["O", 0.9979, 0.0373, 0.9645], ["O", 0.8469, 0.8586, 0.7174], ["Ga", 0.5296, 0.0701, 0.9178], ["Ga", 0.9438, 0.2506, 0.8531], ["O", 0.8358, 0.0022, 0.6667], ["Ga", 0.3494, 0.3395, 0.6447], ["Ga", 0.8106, 0.3165, 0.6453], ["O", 0.0364, 0.3417, 0.7559], ["O", 0.6718, 0.6958, 0.8696], ["O", 0.4881, 0.9151, 0.7297], ["O", 0.1008, 0.4523, 0.846], ["Ga", 0.0237, 0.5455, 0.8627], ["O", 0.0275, 0.9343, 0.8694], ["O", 0.8818, 0.3639, 0.8711], ["Si", 0.6671, 0.7024, 0.9031], ["Ga", 0.4099, 0.5032, 0.708], ["Ga", 0.3281, 0.0907, 0.727], ["O", 0.0401, 0.7068, 0.6752], ["O", 0.3702, 0.6607, 0.9595], ["Ga", 0.8242, 0.337, 0.9452], ["Ga", 0.9977, 0.8348, 0.7318], ["Ga", 0.6237, 0.1074, 0.7359], ["O", 0.168, 0.9175, 0.7147], ["O", 0.8391, 0.669, 0.6263], ["Ga", 0.6221, 0.9823, 0.8684], ["O", 0.6834, 0.8733, 0.962], ["Ga", 0.845, 0.01, 0.9427], ["Ga", 0.008, 0.668, 0.6376], ["O", 0.2669, 0.111, 0.956], ["O", 0.1671, 0.0509, 0.8083], ["Ga", 0.3427, 0.8489, 0.7596], ["O", 0.5488, 0.8557, 0.674], ["O", 0.9984, 0.1267, 0.9178], ["O", 0.1568, 0.7932, 0.9638], ["O", 0.6595, 0.852, 0.6249], ["Ga", 0.1756, 0.0568, 0.8468], ["O", 0.5041, 0.4915, 0.6241], ["O", 0.3534, 0.1843, 0.6263], ["O", 0.2887, 0.3498, 0.9145], ["O", 0.5234, 0.1796, 0.8157], ["O", 0.9943, 0.4656, 0.714], ["Ga", 0.9223, 0.5689, 0.6996], ["Ga", 0.6642, 0.5032, 0.6459], ["O", 0.596, 0.9493, 0.9104], ["Ga", 0.8514, 0.0144, 0.7054], ["O", 0.8695, 0.6468, 0.7269], ["Ga", 0.6751, 0.1361, 0.806], ["Ga", 0.9859, 0.6481, 0.9453], ["O", 0.0831, 0.1944, 0.8627], ["Ga", 0.4927, 0.6565, 0.6484], ["O", 0.1498, 0.7227, 0.8759], ["O", 0.8869, 0.4973, 0.9193], ["O", 0.5081, 0.6954, 0.716], ["Si", 0.0272, 0.9862, 0.7878], ["Ga", 0.5, 0.2134, 0.853], ["Ga", 0.7051, 0.6744, 0.73], ["Ga", 0.1476, 0.2525, 0.7397], ["O", 0.6884, 0.5718, 0.9133], ["O", 0.9847, 0.4917, 0.9642], ["O", 0.4453, 0.8173, 0.8618], ["O", 0.6828, 0.3611, 0.6249], ["O", 0.9654, 0.9902, 0.6258], ["Ga", 0.2256, 0.8489, 0.6842], ["O", 0.0251, 0.1776, 0.709], ["Ga", 0.5921, 0.356, 0.6999]]}, "definitions": "The barrier for holes is the channel's valence edge less the insulator's, and that for electrons is the insulator's conduction edge less the channel's. By our own rule, the glass's valence edge passes over one filled level for every 20 anions, which in oxides usually puts it 0.2 to 0.7 eV under the highest, and with nitrogen can put it further. Its conduction edge passes over up to as many empty levels that are spread over fewer than ten atoms.", "run_times": ["r²SCAN and HSE06 on the channel's crystal (4 atoms): 11 s on 16 vCPUs (Intel Xeon).", "melt, quench and vibrations of the glass with PET-MAD, 6 runs (125 atoms): 2,671 to 3,158 s each on 4 vCPUs (AMD EPYC).", "r²SCAN relaxation of the glass in the DFT code, 6 runs (125 atoms): 157 to 601 s each on 16 vCPUs (AMD EPYC, Intel Xeon).", "levels of the glass in the DFT code, once with HSE06 and twice with dielectric-dependent PBE0, 6 runs (125 atoms): 372 to 672 s each on 16 vCPUs (AMD EPYC).", "melt and quench of the insulator on the channel with PET-MAD, 10 runs (307 atoms): 683 to 2,522 s each on 16 vCPUs (AMD EPYC, Intel Xeon).", "r²SCAN relaxation of the stack in the DFT code, 10 runs (397 atoms): 315 to 1,356 s each on 16 vCPUs (AMD EPYC, Intel Xeon)."]}